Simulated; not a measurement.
{"formula": "Sc2RhAu", "space_group": "P4/mmm", "property": "Bader charges", "method": {"name": "r²SCAN, with Bader's analysis of the density", "program": "our DFT code", "known_error": "In our tests on over 100 crystals, our DFT code's and VASP's mean charges of an element differed by 0.01 e in the median, and by about 0.3 e at most, in perchlorates, where our DFT code's match a calculation with all the electrons."}, "notes": ["A Bader charge is not an oxidation state: in a salt it's usually smaller, and in an alloy it also counts how the atoms share the space.", "Our own script averages the atoms' charges, and gives any maximum of the density on a bond between two like atoms of a non-metal or metalloid to those atoms.", "Electrons between the atoms, as in an electride, count as an atom's unless the density has a maximum there.", "The values leave out spin–orbit coupling."], "structure": {"cell": {"a": 3.251, "c": 6.805}, "sites": [["Sc", "2g", 0, 0, 0.2357], ["Rh", "1c", 0.5, 0.5, 0], ["Au", "1d", 0.5, 0.5, 0.5]], "relaxed_in": "r²SCAN", "starting_structure": "a calculated one from the Alexandria database"}, "values": {"mean_charges_e": {"Sc": 1.62, "Rh": -1.7, "Au": -1.53}, "mean_basin_volumes_Å3": {"Sc": 10.6, "Rh": 24.4, "Au": 26.4}}, "ground_state": {"method": "r²SCAN", "program": "our DFT code", "energy_above_hull_meV_per_atom": 27, "magnetic_order": "none"}, "notes_on_the_results": {"notes": ["The remaining notes are on the crystal's structure and ground state.", "The crystal's relaxation began in space group Pmmm with 4 atoms in the primitive cell, and ended within 0.03 Å of the higher symmetry of space group P4/mmm."]}, "run_times": {"this_property": ["Our DFT code, r²SCAN single point with Bader charges (4 atoms, 2,940 k-points): 22 s on 4 vCPUs (AMD EPYC)."]}}